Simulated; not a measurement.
{"formula": "PdPtZn3", "space_group": "Cmcm", "property": "electric field gradients and quadrupole couplings", "method": {"name": "r²SCAN", "program": "our DFT code", "known_error": "These runs use's own PAW data, which differ from the ground state's."}, "notes": ["The gradients are for atoms at rest. Vzz is the tensor's principal value of largest size. A coupling is the size of eQVzz/h, for the isotope's tabulated quadrupole moment Q (Stone, IAEA, INDC(NDS)-0833, 2021). A site's number counts its element's sites in the structure's order.", "Spin–orbit coupling is left out, which can move the gradients at and beside Pt. In our tests it moved some heavy elements' by next to nothing, and Bi's in Bi₂Se₃ by over half.", "We haven't compared a gradient at Pt with measurement, so the known error doesn't cover it."], "caution": "Some of these results are doubtful; see the notes after them.", "values": {"sites": {"Pd": {"Vzz_1e21_V_per_m2": -1.02, "asymmetry": 0.05, "isotope": "105Pd", "quadrupole_coupling_size_MHz": 16.2, "highest_NQR_line_MHz": 4.86}, "Pt": {"Vzz_1e21_V_per_m2": -6.26, "asymmetry": 0.07, "Vzz_axis": "along b (towards a neighbouring Zn)"}, "Zn1": {"Vzz_1e21_V_per_m2": 1.82, "asymmetry": 0.58, "isotope": "67Zn", "quadrupole_coupling_size_MHz": 5.38, "highest_NQR_line_MHz": 1.53}, "Zn2": {"Vzz_1e21_V_per_m2": 0.52, "asymmetry": 0.19, "isotope": "67Zn", "quadrupole_coupling_size_MHz": 1.52, "highest_NQR_line_MHz": 0.453}, "Zn3": {"Vzz_1e21_V_per_m2": 1.48, "asymmetry": 0.3, "isotope": "67Zn", "quadrupole_coupling_size_MHz": 4.38, "highest_NQR_line_MHz": 1.29}}}, "structure": {"cell": {"a": 4.409, "b": 14.429, "c": 4.404}, "sites": [["Pd", "4c", 0, 0.1477, 0.25], ["Pt", "4c", 0, 0.3535, 0.25], ["Zn", "4c", 0, 0.5493, 0.25], ["Zn", "4c", 0, 0.75, 0.25], ["Zn", "4c", 0, 0.9505, 0.25]], "relaxed_in": "r²SCAN", "starting_structure": "a calculated one from the Alexandria database"}, "ground_state": {"method": "r²SCAN", "program": "our DFT code", "energy_above_hull_meV_per_atom": 42, "magnetic_order": "none"}, "notes_on_the_results": {"notes": ["By Löwdin's projections in our DFT code, Pt's d orbitals hold 9.38 electrons, and dxy + dx²−y² − (dxz + dyz)/2 − dz² is 0.00, with z along the axis of Vzz. These counts move charge from anions to cations, so they compare only between sites with like neighbours, and to about 0.03 electron. A positive imbalance makes Vzz more positive, but uneven p orbitals, which aren't counted, often outweigh it.", "The gradient at Pd and Pt is what is left of large parts that cancel. In our repeats of gradients over 0.3 × 10²¹ V/m² that passed our other checks, our DFT code's and VASP's sizes differed by over a quarter at 3 of 36 sites of Pd.", "At Pd, Zn1, Zn2 and Zn3, a coarser mesh of k-points may change the gradient by up to a quarter, or by 0.04 × 10²¹ V/m² where it is small."]}, "run_times": {"this_property": ["Our DFT code, r²SCAN single point with electric field gradients (10 atoms, 2,940 k-points): 2.8 min on 4 vCPUs (Intel Xeon).", "Our DFT code, r²SCAN single point with electric field gradients on a coarser k-mesh as a check (10 atoms, 1,350 k-points): 29 s on 4 vCPUs (Intel Xeon).", "Our DFT code, r²SCAN single point (10 atoms, 672 k-points): 47 s on 4 vCPUs (Intel Xeon).", "Together these used 16 vCPU-minutes."]}}